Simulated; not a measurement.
{"formula": "Sr4O3F2", "space_group": "C2/m", "property": "band gap under pressure", "method": {"name": "r²SCAN, from cells of slightly less and more volume with the shape and atoms relaxed, at 0 K", "program": "dft", "known_error": "In our tests of r²SCAN on nine mostly stiff crystals without moments, the gap's dE/d ln V was on average 1.0 eV from the measured one and its dE/dP 7 meV per GPa, though a soft crystal's error per GPa can be many times that."}, "notes": ["The remaining notes are on the crystal's structure and ground state.", "The gap in r²SCAN is typically 20 to 30% too narrow, by our tests."], "values": {"gap_slope_with_pressure_meV_per_GPa": 50.1, "gap_slope_with_log_volume_eV": -3.35, "least_direct_gap_slope_with_log_volume_eV": -3.38, "hydrostatic_bulk_modulus_GPa": 66.8}, "structure": {"cell": {"a": 12.256, "b": 3.626, "c": 9.265, "beta": 124.14}, "sites": [["Sr", "4i", 0.2321, 0, 0.2953], ["Sr", "4i", 0.4093, 0, 0.1099], ["O", "2a", 0, 0, 0], ["O", "4i", 0.2007, 0, 0.8166], ["F", "4i", 0.3634, 0, 0.62]], "relaxed_in": "r²SCAN", "starting_structure": "a calculated one from the Alexandria database"}, "ground_state": {"method": "r²SCAN", "program": "dft", "energy_above_hull_meV_per_atom": 81, "band_gap_eV": 3.83, "magnetic_order": "none"}, "notes_on_the_results": {"notes": ["With 2% less and more volume (steps of 0.02 in ln V), and the shape and atoms relaxed, the pressure changes by +1.40 and −1.27 GPa, which is a bulk modulus of 66.8 GPa. Each 1% of volume changes a by 0.34%, b by 0.30% and c by 0.24%, and the angles too.", "The r²SCAN gap changes by +68 meV when squeezed and by −66 meV when stretched, so dE/d ln V is −3.35 eV and dE/dP is 50.1 meV per GPa.", "The least direct gap changes by +69 meV when squeezed and by −66 meV when stretched, so its dE/d ln V is −3.38 eV and its dE/dP is 50.5 meV per GPa."]}, "run_times": {"this_property": ["r²SCAN relaxation in a fixed cell, 7 runs (9 atoms, 240 k-points): from 9 s (3 steps) to 15 s (5 steps) on 16 vCPUs (AMD EPYC), summing to 85 s.", "r²SCAN single point with band energies, 3 runs (9 atoms): from 14 s (60 k-points, bands at 61 k-points) to 18 s (81 k-points, bands at 62 k-points) on 4 vCPUs (AMD EPYC), summing to 47 s.", "Together these used 26 vCPU-minutes."]}}